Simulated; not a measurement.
{"formula": "CsTlGa2Br8", "space_group": "R-3", "property": "spin–orbit splittings at the band edges", "method": {"name": "r²SCAN with spin–orbit coupling", "program": "dft", "known_error": "In our tests on 11 semiconductors with no atom heavier than tellurium, r²SCAN's split-off energies were typically 5% under the measured ones (in Carrier and Wei, arXiv:cond-mat/0403409), while its gaps are usually too narrow, and its spin splittings have had only one test against measurement (Sakano et al., arXiv:1205.3005)."}, "notes": ["The bands, and so the gap, were made self-consistent with spin–orbit coupling, with no atom moved.", "The crystal has an inversion, which with time reversal keeps every level twofold, so no band's spins are split.", "Coordinates of k are in the reciprocal axes of the conventional cell.", "The remaining notes are on the crystal's structure and ground state.", "Without spin–orbit coupling, the gap in r²SCAN+rVV10 of a halide of Tl or Pb is typically about 10% too narrow.", "With spin–orbit coupling a gap in r²SCAN+rVV10 is usually too narrow, so it needn't be nearer the real one than the gap without."], "values": {"r²SCAN_gap_without_the_coupling_eV": 3.79, "r²SCAN_gap_with_the_coupling_eV": 3.68, "valence_top_at": "near k = (0.13, 0.12, 0.13)", "conduction_bottom_at": "zone-boundary point k = (0, 0, 1.5)", "valence_spin_splitting_meV": 0, "valence_spin_splitting_coefficient_α_eV_Å": 0, "conduction_spin_splitting_meV": 0, "conduction_spin_splitting_coefficient_α_eV_Å": 0}, "structure": {"cell": {"a": 7.029, "c": 29.467}, "sites": [["Cs", "3a", 0, 0, 0], ["Tl", "3b", 0, 0, 0.5], ["Ga", "6c", 0, 0, 0.2567], ["Br", "6c", 0, 0, 0.3359], ["Br", "18f", -0.0054, 0.3871, 0.4368]], "relaxed_in": "r²SCAN+rVV10", "starting_structure": "a calculated one from the Alexandria database"}, "ground_state": {"method": "r²SCAN+rVV10", "program": "dft", "energy_above_hull_meV_per_atom": 11, "magnetic_order": "none"}, "notes_on_the_results": {"notes": ["Without the coupling, neither edge is a threefold level that lies clear of the other bands, so no split-off energy is given."]}, "run_times": {"this_property": ["r²SCAN single point, 2 runs (12 atoms): 7 s (25 k-points) and 13 s (81 k-points) on 4 vCPUs (Intel Xeon).", "r²SCAN single point with band energies (12 atoms, 25 k-points, bands at 52 k-points): 5 s on 16 vCPUs (AMD EPYC).", "r²SCAN single point with band energies (12 atoms, 25 k-points, bands at 18 k-points): 8 s on 4 vCPUs (AMD EPYC).", "r²SCAN+SOC single point with band energies (12 atoms, 25 k-points, with a search for the band edges over many further k-points): 22 s on 16 vCPUs (Intel Xeon).", "Together these used 9.1 vCPU-minutes."]}}